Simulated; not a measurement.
{"formula": "CoAl2O4", "space_group": "Fd-3m", "property": "quasiparticle band gap", "method": {"name": "G₀W₀ from r²SCAN, without phonons or spin–orbit coupling, but for the values that name the coupling", "program": "VASP 6.6.1", "known_error": "In our tests on 16 magnetic insulators of 3d metals, G₀W₀ from r²SCAN missed the measured gap, mostly an optical one, by 0.35 eV on average and by 1.1 at worst, and was usually too narrow."}, "notes": ["The d orbitals of Co are filled as in the ground state, but neither r²SCAN nor G₀W₀ has a U.", "Excitations within a partly filled d shell can absorb light far below this gap.", "VASP gives the quasiparticle levels, in the ground state's magnetic order, and our own scripts extrapolate them in k-points and basis and interpolate them between k-points.", "The remaining notes are on the crystal's structure and ground state.", "r²SCAN+U can choose the wrong magnetic order, or give one to a crystal that really has none."], "values": {"band_gap_eV": 5.03, "gap_type": "indirect", "valence_top_at": "X", "conduction_bottom_at": "Γ", "least_direct_gap_eV": 5.19, "least_direct_gap_at": "X", "numerical_error_eV": 0.08, "band_gap_with_spin_orbit_eV": 5.02, "band_gap_in_r²SCAN_eV": 2.29, "quasiparticle_weight_at_valence_top": 0.72, "quasiparticle_weight_at_conduction_bottom": 0.84}, "measured": ["Measured on Al2CoO4 (Fd-3m): band gap 3.9 eV (powder, nanostructure, diffuse reflectance)."], "structure": {"origin_choice": 2, "cell": {"a": 8.107}, "sites": [["Co", "8a", 0.125, 0.125, 0.125], ["Al", "16d", 0.5, 0.5, 0.5], ["O", "32e", 0.2647, 0.2647, 0.2647]], "relaxed_in": "r²SCAN+U (U = 2.3 eV on Co)", "starting_structure": "a calculated one from the Materials Project"}, "ground_state": {"method": "r²SCAN+U", "program": "our DFT code", "energy_above_hull_meV_per_atom": 0, "band_gap_eV": 4.04, "magnetic_order": "antiferromagnetic"}, "notes_on_the_results": {"notes": ["In r²SCAN+U the conduction-band bottom lies elsewhere, at L.", "By their charge within the atoms' spheres, the states at the top are 80% Co d and 12% O p, and those at the bottom 25% O s and 14% Al s. At the bottom, most of the charge lies between the spheres. An empty d level lies within the error of the bottom, so which kind of state is lowest is too close to tell. In these runs r²SCAN's own gap is 2.29 eV, and these two states lie 3.30 eV apart in it. The electrons' permittivity ε∞, in the RPA on r²SCAN's orbitals, is 3.3 on the finest mesh. The quasiparticles' weights Z are 0.72 at the top and 0.84 at the bottom.", "Convergence: meshes of 4 and 32 k-points, with the screening and the empty bands cut off at 100 eV, put the two edge states 4.69 eV apart. Extrapolating the mesh changes that by 0.00 eV, and extrapolating the basis by +0.34 eV. These steps are numerical, and only their sum is G₀W₀'s gap. The basis's effect was found on a coarse mesh, with cutoffs of up to 400 eV, and carried to these states by a fit on their orbitals. The gap's numerical error is about ±0.08 eV, mostly from the basis.", "With spin–orbit coupling and the spins along c, the gap is 5.02 eV. The shifts are those of like states in self-consistent r²SCAN+U, at the edges' k-points and others near them in energy. That run has a U of 4 eV, starts from the collinear filling of the d orbitals, and tries no other."]}, "run_times": {"this_property": ["Our DFT code, r²SCAN+U single point with band energies (14 atoms, 7×7×7 k-mesh, bands at 2 k-points, spin-polarised): 15 s on 4 vCPUs (AMD EPYC)."]}}